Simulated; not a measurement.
{"formula": "CH6ClNO", "space_group": "Pbcm", "property": "refractive index and optical absorption", "method": {"name": "r²SCAN+rVV10 by independent particles, moved to HSE06's gap, without excitons, local fields, phonons or spin–orbit coupling", "program": "dft", "known_error": "In our tests on three crystals of molecules or rare-gas atoms the refractive index was 6 to 9% too high, partly because their relaxed cells are denser than the measured ones."}, "notes": ["The onsets rest on HSE06's gap, which is too narrow in such crystals, and leave out excitons, which lower a real edge and so take back much of that error, or reverse it. In our two tests, that gap lay 0.3 and 0.4 eV above the measured edge of absorption.", "The remaining notes are on the crystal's structure and ground state.", "In a crystal of molecules, the gap in r²SCAN+rVV10 was typically 35 to 45% narrower than by G₀W₀ in our tests."], "values": {"refractive_index_at_long_wavelengths": 1.57, "electronic_permittivity": 2.48, "refractive_index_at_589_nm": 1.59, "refractive_index_at_589_nm_by_polarisation": {"along a": 1.57, "along b": 1.6, "along c": 1.59}, "birefringence_at_long_wavelengths": 0.021, "birefringence_at_589_nm": 0.022, "abbe_number": 59, "onset_of_direct_absorption_at_1_per_μm_eV": 6.98, "onset_above_band_gap_eV": 0.07, "onset_of_direct_absorption_at_10_per_μm_eV": 7.56, "direct_absorption_at_589_nm_per_μm": 0, "efficiency_of_an_ideal_solar_cell_0.5_μm_thick_by_direct_absorption_percent": 0.0}, "structure": {"cell": {"a": 7.587, "b": 8.61, "c": 5.93}, "sites": [["C", "4d", 0.1677, 0.1172, 0.25], ["H", "4d", 0.1872, 0.7504, 0.25], ["H", "4d", 0.2715, 0.2046, 0.25], ["H", "8e", 0.0872, 0.1257, 0.0987], ["H", "8e", 0.3277, 0.5497, 0.6046], ["O", "4d", 0.1189, 0.8501, 0.25], ["N", "4d", 0.2524, 0.9641, 0.25], ["Cl", "4d", 0.3574, 0.576, 0.25]], "relaxed_in": "r²SCAN+rVV10", "starting_structure": "a measured one from the Crystallography Open Database"}, "ground_state": {"method": "r²SCAN+rVV10", "program": "dft", "energy_above_hull_meV_per_atom": 302, "magnetic_order": "none"}, "notes_on_the_results": {"notes": ["Every transition is moved up by 0.96 eV, which makes the least direct gap 6.91 eV, as in HSE06. That is also its band gap.", "The transition across r²SCAN+rVV10's least direct gap, at Γ, is allowed: its Kane energy 2|p|²/m is 1.33 eV, as a mean over polarisations (0.00 along a, 0.00 along b and 4.0 along c).", "Some polarisation reaches 1 per μm at 6.92 eV, and at 7.41 eV all of them do, a spread of 0.49 eV. By axis, it is first reached at 7.41 eV along a, 7.26 eV along b and 6.92 eV along c.", "Up to 14 eV, the mean ε₂, smoothed by 0.1 eV, has peaks of 2.1 at 8.4 eV and 4.1 at 11.9 eV.", "The remaining notes are on the crystal's structure and ground state.", "Its volume ends 5% smaller than in the measured structure from which it began. The calculation leaves out thermal and zero-point expansion."]}, "run_times": {"this_property": ["HSE06 single point with band energies (40 atoms, 16 k-points, bands at 1 k-point): 20 s on 16 vCPUs (Intel Xeon).", "r²SCAN+rVV10 single point with independent-particle optics (40 atoms, 48 k-points, 24-point k-mesh for the optics, 157 bands, k·p interpolation between the k-points): 53 s on 16 vCPUs (Intel Xeon).", "r²SCAN+rVV10 single point with independent-particle optics (40 atoms, 48 k-points, 1 k-point for the optics, 70 empty bands): 18 s on 16 vCPUs (Intel Xeon).", "Together these used 24 vCPU-minutes."]}}